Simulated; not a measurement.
{"formula": "Ba3InRu2O9", "space_group": "P-3m1", "property": "electric field gradients and quadrupole couplings", "method": {"name": "r²SCAN", "program": "dft", "known_error": "In our tests on 74 crystals, none a known magnet or with a U, 83 quadrupole couplings lay typically 10% from the measured ones, but small ones can be far off, and in four salts with nearly degenerate d orbitals Fe's Mössbauer splittings were mostly 1.6 to 3 times too large."}, "notes": ["The gradients are for atoms at rest. Vzz is the tensor's principal value of largest size. A coupling is the size of eQVzz/h, for the isotope's tabulated quadrupole moment Q (Stone, IAEA, INDC(NDS)-0833, 2021). A site's number counts its element's sites in the structure's order.", "Spin–orbit coupling is left out, which can move the gradients at and beside In. In our tests it moved some heavy elements' by next to nothing, and Bi's in Bi₂Se₃ by over half.", "The gradients are those of the magnetic state, whose order, uneven filling of the orbitals or slight distortion can give a site a gradient or an asymmetry that the structure's symmetry forbids. Where it makes a site's atoms differ, the largest is given. An NQR line leaves out the hyperfine field of that order, which would split it.", "The remaining notes are on the crystal's structure and ground state.", "Without a U, r²SCAN can turn an insulating oxide or halide with moments into a metal.", "r²SCAN can give a metal moments that are too large, or that the real one lacks, and can choose the wrong order."], "caution": "Some of these results are doubtful; see the notes after them.", "structure": {"cell": {"a": 5.76, "c": 7.071}, "sites": [["Ba", "1a", 0, 0, 0], ["Ba", "2d", "1/3", "2/3", 0.3323], ["In", "1b", 0, 0, 0.5], ["Ru", "2d", "1/3", "2/3", 0.8371], ["O", "3e", 0.5, 0, 0], ["O", "6i", 0.1737, 0.8263, 0.6772]], "relaxed_in": "r²SCAN", "starting_structure": "a calculated one from the Alexandria database"}, "values": {"sites": {"Ba1": {"Vzz_1e21_V_per_m2": -0.23, "asymmetry": 0.0, "isotope": "137Ba", "quadrupole_coupling_size_MHz": 1.31, "highest_NQR_line_MHz": 0.655}, "Ba2": {"Vzz_1e21_V_per_m2": 0.39, "asymmetry": 0.0, "isotope": "137Ba", "quadrupole_coupling_size_MHz": 2.25, "highest_NQR_line_MHz": 1.12}, "In": {"Vzz_1e21_V_per_m2": -0.77, "asymmetry": 0.0, "Vzz_axis": "along c", "isotope": "115In", "quadrupole_coupling_size_MHz": 14.3, "highest_NQR_line_MHz": 2.39}, "Ru": {"Vzz_1e21_V_per_m2": null}, "O1": {"Vzz_1e21_V_per_m2": 9.77, "asymmetry": 0.01, "isotope": "17O", "quadrupole_coupling_size_MHz": 6.05, "highest_NQR_line_MHz": 1.81}, "O2": {"Vzz_1e21_V_per_m2": 10.8, "asymmetry": 0.0, "isotope": "17O", "quadrupole_coupling_size_MHz": 6.66, "highest_NQR_line_MHz": 2.0}}}, "ground_state": {"method": "r²SCAN", "program": "dft", "energy_above_hull_meV_per_atom": 18, "magnetic_order": "antiferromagnetic"}, "notes_on_the_results": {"notes": ["In 10²¹ V/m², Vzz comes out as −0.45 (asymmetry 0.00) at Ru. That isn't given as a value, since it changes much with the k-points.", "By Löwdin's projections, In's p orbital along the axis of Vzz holds 0.43 electrons, and the two across it 0.42 each on average. These counts move charge from anions to cations, so they compare only between sites with like neighbours, and to about 0.03 electron. In our tests an imbalance of under 0.2 electron followed the gradient poorly.", "At Ba1, Ba2, O1 and O2, a coarser mesh of k-points may change the gradient by up to a quarter, or by 0.04 × 10²¹ V/m² where it is small.", "The remaining notes are on the crystal's structure and ground state.", "The crystal lies 18 meV per atom above another structure of this formula, a measured one (COD 1528017) in space group P6_3/mmc.", "The ground state leaves out spin–orbit coupling, which is strong on Ru, and can change or remove the moments, and with them the order and any gap."]}, "run_times": {"this_property": ["r²SCAN single point with electric field gradients, 2 runs (30 atoms, spin-polarised): 24 s (144 k-points) and 28 s (243 k-points) on 16 vCPUs (AMD EPYC).", "r²SCAN single point (30 atoms, 288 k-points, spin-polarised): 44 s on 16 vCPUs (AMD EPYC).", "Together these used 26 vCPU-minutes."]}}